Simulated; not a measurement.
{"formula": "YSc4O", "space_group": "Cmcm", "property": "surface energy and work function", "of": {"face": "(0 2 1)", "termination": "Sc, with Sc at 0.23 Å and ScO at 0.51 Å beneath it as cut"}, "method": {"name": "r²SCAN on a slab", "program": "dft", "known_error": "In our r²SCAN tests, work functions were 0.2 eV too low on average and up to 0.7 (37 faces of 16 crystals), and five elements' mean surface energies within 21% of measurement; compounds' are untested."}, "notes": ["The surface stress is rough: in our test on one face of a metal, it went from 0.8 to 1.9 N/m with the mesh and the thickness.", "The cut breaks 27.5 Sc–Sc (3.01 to 3.36 Å), 7.9 Y–Sc (3.21 to 3.45 Å) and 3.9 Sc–O (2.21 Å) bonds per nm², for the two new faces together.", "The slab is bare and stoichiometric. A learned potential (PET-OMat) chose its cut and starting positions, from which r²SCAN relaxed it. A reconstruction may have been missed, and no other thickness was tried."], "caution": "Some of these results are doubtful; see the notes after them.", "structure": {"cell": {"a": 5.043, "b": 15.611, "c": 6.402}, "sites": [["Y", "4c", 0, 0.2071, 0.25], ["Sc", "4c", 0, 0.803, 0.25], ["Sc", "4c", 0, 0.9956, 0.25], ["Sc", "8f", 0, 0.4032, 0.003], ["O", "4c", 0, 0.5017, 0.25]], "relaxed_in": "r²SCAN", "starting_structure": "a calculated one from the Alexandria database", "slab": {"atoms": 36, "thickness_A": 14.9, "surface_cell": {"a": 5.04, "b": 10.41, "gamma": 104.0}}}, "values": {"surface_energy_J_per_m2": 1.22, "work_function_eV": 3.19, "tensile_surface_stress_averaged_over_directions_N_per_m": 1.0, "outer_atoms_move_out_from_slab_middle_A": {"Sc": 0.06}}, "ground_state": {"method": "r²SCAN", "program": "dft", "energy_above_hull_meV_per_atom": 134, "magnetic_order": "none"}, "notes_on_the_results": {"notes": ["Those differ slightly, which adds to the error of any difference between the runs, and can by itself fail a check.", "Another cut of this face gives 1.14 J/m²."]}, "run_times": {"this_property": ["The learned potential PET-OMat, first guess at the structure, which DFT may not use (12 atoms): 7 s on 4 vCPUs (AMD EPYC).", "The learned potential PET-OMat, screening and relaxations of candidate slabs, 3 runs (at most 112 atoms): from 79 s (1 face) to 7.4 min (13 faces) on 16 vCPUs (AMD EPYC), summing to 11 min.", "r²SCAN relaxation in a fixed cell, 3 runs (cell with vacuum): from 57 s (24 atoms, 48 k-points, 5 steps) to 3.9 min (36 atoms, 32 k-points, 7 steps) on 16 vCPUs, summing to 5.9 min.", "r²SCAN relaxation in a fixed cell (36 atoms, 32 k-points, cell with vacuum, 6 steps): 6 s on one H100 GPU.", "r²SCAN single point, 3 runs: from 3.0 min (12 atoms, 924 k-points) to 4.0 min (60 atoms, 36 k-points, cell with vacuum) on 4 vCPUs, summing to 11 min.", "r²SCAN single point, 3 runs: from 42 s (12 atoms, 891 k-points) to 2.1 min (36 atoms, 66 k-points, cell with vacuum) on 16 vCPUs (Intel Xeon), summing to 3.6 min.", "r²SCAN single point (12 atoms, 936 k-points): 5.6 min on 4 vCPUs (AMD EPYC 9R45).", "Together these used 6.7 vCPU-hours and 6 s of an H100.", "These runs were for 4 cuts of its faces together."]}}